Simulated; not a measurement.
{"formula": "Tl3Cd2VF9", "space_group": "P-3m1", "property": "relaxed structure and formation energy", "method": {"name": "r²SCAN+U (U = 1 eV on V)", "program": "our DFT code", "known_error": "On oxides and halides with a U in our tests, it missed measured formation enthalpies by 0.03 eV per atom and volumes by 1% on average. Its competing phases and elements may have used any of our builds. Put on one zero, their energies agreed within 0.13 meV per atom in nine of ten, but about one magnetic run in fifty ended in another state."}, "notes": ["A learned potential took the relaxation's first steps, and DFT finished it. No distortion of lower symmetry was looked for, except any that an order of spins or orbitals brings, so the crystal may be unstable against one.", "The values with spin–orbit coupling rest on a further run, with no atom moved and the spins started along c. All the others leave it out. In our tests on six compounds, our DFT code and VASP differed by 0.01 eV per atom on average in the coupling's effect on the formation energy.", "The hull is built from a list of measured and predicted phases of these elements, in the same method. Most of those were relaxed by a learned potential and then loosely by DFT, which in a few left the potential's cell as it was.", "The energies of the metals with a U, and of O₂, F₂ and Cl₂, each have a shift that is fitted to measured formation enthalpies.", "In our tests on fluorides of Cr and Co, the method favoured the metal's higher valence by about 0.2 eV per metal atom, which bears on the energy above the hull.", "A label such as Tl1 counts that element's sites, in the structure's order.", "The formation energy is relative to hcp Tl, hcp Cd, V's fitted energy and F₂'s fitted energy.", "Our list of phases has no other structure of this formula, so none was compared.", "Its two gaps alone don't show whether spin–orbit coupling has inverted the bands.", "In our tests on five chlorides and bromides, the gap in r²SCAN with a U was up to 1.5 eV too narrow. We have tested no fluoride, whose gap may be several eV too narrow.", "With spin–orbit coupling a gap in r²SCAN+U is usually too narrow, unless the bands are inverted, so it needn't be nearer the real one than the gap without.", "r²SCAN+U can choose the wrong magnetic order, or give one to a crystal that really has none."], "caution": "Some of these results are doubtful; see the notes after them.", "values": {"formation_energy_eV_per_atom": -2.38, "energy_above_hull_meV_per_atom": 23, "band_gap_eV": 0.59, "gap_is_direct": true, "least_direct_gap_eV": 0.59, "density_g_per_cm3": 7.21, "volume_Å3_per_atom": 16.27, "magnetic_order": "ferromagnetic", "kind_of_order_is_decided_in_this_method": false, "net_moment_μB_per_formula_unit": 3.0, "formation_energy_with_spin_orbit_eV_per_atom": -2.338, "band_gap_with_spin_orbit_eV": 0.45, "dimensions_of_bonding": 3, "is_polar": false, "nearest_neighbours_Å": {"V–F": 2.08, "Cd–F": 2.21, "Tl–F": 3.05}, "neighbours": {"Tl1": "12 F (6 at 3.06 and 6 at 3.08 Å) [TlF₁₂ cuboctahedron]", "Tl2": "12 F (3 at 3.05, 3 at 3.06 and 6 at 3.07 Å) [TlF₁₂ cuboctahedron]", "Cd": "6 F at 2.21 Å [CdF₆ octahedron]", "V": "6 F at 2.08 Å [VF₆ octahedron]", "F1": "2 Cd at 2.21 Å (180° apart) and 4 Tl at 3.06 Å", "F2": "1 V at 2.08 Å, 1 Cd at 2.21 Å (V–F–Cd 180°) and 4 Tl (1 at 3.05, 2 at 3.07 and 1 at 3.08 Å)"}, "shortest_distances_of_other_pairs_Å": {"Tl–Cd": 3.69, "Tl–V": 3.75}, "lowest_mixture_of_other_formulas": [{"formula": "Tl2VF5", "space_group": "C2/c", "share_of_atoms": 0.533, "formation_energy_eV_per_atom": -2.614, "structure_is_from": "Alexandria"}, {"formula": "TlCdF3", "space_group": "Pbam", "share_of_atoms": 0.333, "formation_energy_eV_per_atom": -2.272, "structure_is_from": "the Materials Project"}, {"formula": "CdF2", "space_group": "Fm-3m", "share_of_atoms": 0.1, "formation_energy_eV_per_atom": -2.509, "structure_is_from": "the Materials Project"}, {"formula": "Cd", "share_of_atoms": 0.033}], "energy_above_that_mixture_meV_per_atom": 23}, "structure": {"cell": {"a": 6.128, "c": 7.504}, "sites": [["Tl", "1a", 0, 0, 0], ["Tl", "2d", "1/3", "2/3", 0.3334], ["Cd", "2d", "1/3", "2/3", 0.8245], ["V", "1b", 0, 0, 0.5], ["F", "3e", 0.5, 0, 0], ["F", "6i", 0.1611, 0.8389, 0.6584]], "relaxed_in": "r²SCAN+U (U = 1 eV on V)", "before_relaxation": {"source": "a calculated one from the Alexandria database", "space_group": "P-3m1", "cell": {"a": 6.251, "c": 7.646}, "sites": [["Tl", "1a", 0, 0, 0], ["Tl", "2d", "1/3", "2/3", 0.3321], ["Cd", "2d", "1/3", "2/3", 0.8248], ["V", "1b", 0, 0, 0.5], ["F", "3e", 0.5, 0, 0], ["F", "6i", 0.1612, 0.8388, 0.6591]]}}, "notes_on_the_results": {"notes": ["The lowest orders that were compared lie within 1 meV per magnetic atom of each other, so in this method the crystal would order only below about 10 K, if at all, unless other pairs of spins couple more strongly.", "Through its 12 F, Tl1 shares faces with 6 Tl, 6 Cd and 2 V, and corners with 12 Tl. Through its 12 F, Tl2 shares faces with 6 Tl, 5 Cd and 3 V, and corners with 12 Tl. Through its 6 F, Cd shares faces with 8 Tl, and corners with 3 Cd (Cd–F–Cd 180°) and 3 V. Through its 6 F, V shares faces with 8 Tl, and corners with 6 Cd.", "The magnetic order is undecided, since the lowest states are too close to rank with confidence.", "Occupations of the d shells' natural orbitals, out of 1 for each spin, with U = 1 eV on V: V, majority 0.99 × 3, 0.11 × 2 and minority 0.09 × 2, 0.03 × 3.", "The band gap is direct, at L. Both edges of the gap belong to the majority spin. The valence bands are as high at M, to within 0.01 eV."]}, "run_times": {"relaxation_and_ground_state": ["The learned potential PET-OMat, first guess at the structure, which DFT may not use (15 atoms): 8 s on 4 vCPUs (AMD EPYC).", "Our DFT code, r²SCAN+U single point, 4 runs (spin-polarised): from 17 s (15 atoms, 4×4×4 k-mesh, light settings) to 46 s (15 atoms, 144 k-points) on 4 vCPUs (Intel Xeon), summing to 2.1 min.", "Our DFT code, r²SCAN+U single point, 2 runs (30 atoms, 32 k-points, spin-polarised, light settings): 14 to 20 s each on 16 vCPUs (Intel Xeon).", "Our DFT code, r²SCAN+U relaxation, 3 runs (spin-polarised): from 9 s (15 atoms, 144 k-points, 2 steps) to 21 s (30 atoms, 72 k-points, 2 steps) on 16 vCPUs (Intel Xeon), summing to 43 s.", "Our DFT code, r²SCAN+U single point (15 atoms, 4×4×4 k-mesh, light settings): 15 s on 4 vCPUs (Intel Xeon).", "Our DFT code, r²SCAN+U single point with band energies, 3 runs (15 atoms, 144 k-points, spin-polarised): from 16 s (bands at 51 k-points) to 28 s (bands at 42 k-points) on 16 vCPUs (Intel Xeon), summing to 62 s.", "Our DFT code, r²SCAN+U single point with band energies (15 atoms, 4×4×4 k-mesh, bands at 12 k-points, spin-polarised): 32 s on 4 vCPUs (Intel Xeon).", "Our DFT code, r²SCAN+U+SOC single point with band energies, 2 runs (15 atoms, 4×4×4 k-mesh): 20 s (bands at 12 k-points) and 26 s (with a search for the band edges over many further k-points) on 16 vCPUs (Intel Xeon).", "Together these used 61 vCPU-minutes."]}}